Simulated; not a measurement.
{"formula": "RhIrZn4Ge2", "space_group": "P-6m2", "property": "electric field gradients and quadrupole couplings", "method": {"name": "r²SCAN", "program": "dft", "known_error": "These runs use's own PAW data, which differ from the ground state's."}, "notes": ["The gradients are for atoms at rest. Vzz is the tensor's principal value of largest size. A coupling is the size of eQVzz/h, for the isotope's tabulated quadrupole moment Q (Stone, IAEA, INDC(NDS)-0833, 2021). A site's number counts its element's sites in the structure's order.", "Spin–orbit coupling is left out, which can move the gradients at and beside Ir. In our tests it moved some heavy elements' by next to nothing, and Bi's in Bi₂Se₃ by over half."], "caution": "Some of these results are doubtful; see the notes after them.", "structure": {"cell": {"a": 4.144, "c": 8.225}, "sites": [["Rh", "1a", 0, 0, 0], ["Ir", "1d", "1/3", "2/3", 0.5], ["Zn", "2g", 0, 0, 0.319], ["Zn", "2h", "1/3", "2/3", 0.1777], ["Ge", "1e", "2/3", "1/3", 0], ["Ge", "1f", "2/3", "1/3", 0.5]], "relaxed_in": "r²SCAN", "starting_structure": "a calculated one from the Open Quantum Materials Database"}, "values": {"sites": {"Rh": {"Vzz_1e21_V_per_m2": -3.3, "asymmetry": 0.0}, "Ir": {"Vzz_1e21_V_per_m2": -5.2, "asymmetry": 0.0, "Vzz_axis": "along c (towards a neighbouring Zn)", "isotope": "191Ir", "quadrupole_coupling_size_MHz": 103, "highest_NQR_line_MHz": 51.3}, "Zn1": {"Vzz_1e21_V_per_m2": -2.74, "asymmetry": 0.0, "isotope": "67Zn", "quadrupole_coupling_size_MHz": 8.09, "highest_NQR_line_MHz": 2.43}, "Zn2": {"Vzz_1e21_V_per_m2": -3.05, "asymmetry": 0.0, "isotope": "67Zn", "quadrupole_coupling_size_MHz": 8.99, "highest_NQR_line_MHz": 2.7}, "Ge1": {"Vzz_1e21_V_per_m2": 19.6, "asymmetry": 0.0, "isotope": "73Ge", "quadrupole_coupling_size_MHz": 92.9, "highest_NQR_line_MHz": 15.5}, "Ge2": {"Vzz_1e21_V_per_m2": 22.3, "asymmetry": 0.0, "isotope": "73Ge", "quadrupole_coupling_size_MHz": 106, "highest_NQR_line_MHz": 17.6}}}, "ground_state": {"method": "r²SCAN", "program": "dft", "energy_above_hull_meV_per_atom": 15, "magnetic_order": "none"}, "notes_on_the_results": {"notes": ["At Ir, a coarser mesh of k-points changes the gradient by 5%.", "By Löwdin's projections in the DFT code, Ir's d orbitals hold 8.36 electrons, and dxy + dx²−y² − (dxz + dyz)/2 − dz² is −0.09, with z along the axis of Vzz. These counts move charge from anions to cations, so they compare only between sites with like neighbours, and to about 0.03 electron. A positive imbalance makes Vzz more positive, but uneven p orbitals, which aren't counted, often outweigh it.", "The gradient at Ir is less sure than the known error says.", "At Rh, Zn1, Zn2, Ge1 and Ge2, a coarser mesh of k-points may change the gradient by up to a quarter, or by 0.04 × 10²¹ V/m² where it is small."]}, "run_times": {"this_property": ["r²SCAN single point with electric field gradients (8 atoms, 4,000 k-points): 2.2 min on 4 vCPUs (Intel Xeon).", "r²SCAN single point with electric field gradients on a coarser k-mesh as a check (8 atoms, 1,800 k-points): 32 s on 4 vCPUs (Intel Xeon).", "r²SCAN single point (8 atoms, 864 k-points): 32 s on 4 vCPUs (AMD EPYC).", "Together these used 13 vCPU-minutes."]}}